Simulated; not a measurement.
{"formula": "La2MgTiO6", "space_group": "P2_1/c", "property": "relaxed structure and ground state", "method": {"name": "optB88-vdW", "program": "VASP 6.6.1", "in_general": "The crystal is relaxed with density functional theory in VASP, a plane-wave PAW code, using optB88-vdW, a nonlocal van der Waals functional, with spin. DFT starts from a learned potential's guess (PET-MAD or PET-OMat) where that lies near the starting structure, and from the starting structure too where the guess goes far. A few collinear magnetic orders are tried wherever a moment survives, and the relaxation keeps the starting symmetry unless such an order lowers it. All this is at 0 K, for perfectly ordered crystals, without zero-point energy, spin–orbit coupling or a Hubbard U. VASP gives the energies, forces and stresses, and our own optimiser moves the atoms and the cell, with the stress corrected for the finite cutoff."}, "structure": {"cell": {"a": 5.571, "b": 5.612, "c": 9.649, "beta": 125.18}, "sites": [["La", "4e", 0.2564, 0.035, 0.7495], ["Mg", "2a", 0, 0, 0], ["Ti", "2d", 0.5, 0, 0.5], ["O", "4e", 0.1782, 0.0183, 0.2568], ["O", "4e", 0.2612, 0.7063, 0.0408], ["O", "4e", 0.3369, 0.2188, 0.0425]], "relaxed_in": "optB88-vdW", "starting_structure": "a measured one from the Crystallography Open Database", "before_relaxation": {"space_group": "P2_1/c", "cell": {"a": 5.547, "b": 5.562, "c": 9.603, "beta": 125.24}, "sites": [["La", "4e", 0.2562, 0.0296, 0.7504], ["Mg", "2a", 0, 0, 0], ["Ti", "2d", 0.5, 0, 0.5], ["O", "4e", 0.1819, 0.0136, 0.2556], ["O", "4e", 0.2623, 0.7013, 0.0328], ["O", "4e", 0.3345, 0.2379, 0.0552]]}}, "values": {"volume_Å3_per_atom": 12.33, "density_g_per_cm3": 6.01, "formation_energy_eV_per_atom": -3.584, "band_gap_eV": 3.21, "least_direct_gap_eV": 3.21, "magnetic_order": "none"}, "measured": ["Measured at an unlisted temperature: a = 5.547 Å, b = 5.562 Å, c = 9.603 Å and β = 125.24° (Lee et al., Journal of Materials Science. Letters 19, 131, 2000; COD 1521493). The relaxed volume is 1.9% larger. In the measured cell, the relaxed fractional coordinates put every atom within 0.17 Å of its measured place."], "notes_on_the_results": {"notes": ["Relaxed La₂MgTiO₆: space group P2_1/c, 20 atoms in the primitive cell, 12.33 Å³ per atom, 6.01 g/cm³", "Neighbours: La has 10 O (8 at 2.41 to 2.79 and 2 at 3.14 to 3.20 Å) [2 more O at 3.35 to 3.36 Å]. Mg has 6 O (2 at 2.07 and 4 at 2.08 Å) [MgO₆ octahedron]. Ti has 6 O (4 at 1.97 and 2 at 1.98 Å) [TiO₆ octahedron]. O1 has 1 Ti at 1.97 Å, 1 Mg at 2.07 Å and 4 La (2 at 2.41 to 2.55 and 2 at 3.14 to 3.20 Å). O2 has 1 Ti at 1.97 Å, 1 Mg at 2.08 Å and 3 La (1 at 2.44, 1 at 2.68 and 1 at 2.79 Å). O3 has 1 Ti at 1.98 Å, 1 Mg at 2.08 Å and 3 La (1 at 2.44, 1 at 2.67 and 1 at 2.79 Å). The shortest La–Mg distance is 3.27 Å, La–Ti 3.27 Å, La–La 3.90 Å and Mg–Ti 3.94 Å.", "Formation energy: −3.584 eV per atom, from double hcp La (space group P6_3/mmc), hcp Mg (space group P6_3/mmc), hcp Ti (space group P6_3/mmc) and O₂ molecules.", "Magnetism: no moments survive from a start with parallel spins.", "Band gap (optB88-vdW): 3.21 eV, direct, at Γ."]}, "run_times": {"this_calculation": ["VASP, optB88-vdW single point, 2 runs (20 atoms): 3.1 min (90 k-points) and 3.4 min (24 k-points, spin-polarised, light settings) on 32 vCPUs (AMD EPYC).", "The learned potential PET-OMat, finite-difference Hessian to precondition DFT's relaxation (20 atoms): 9 s on 4 vCPUs (AMD EPYC).", "VASP, optB88-vdW relaxation (20 atoms, 24 k-points, 5 steps): 2.8 min on 32 vCPUs (AMD EPYC).", "VASP, optB88-vdW single point with band energies (20 atoms, 36 k-points, bands at 106 k-points): 8.9 min on 32 vCPUs (AMD EPYC).", "Together these used 9.7 vCPU-hours."]}}